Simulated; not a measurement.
{"formula": "CrTa2O5N", "space_group": "Cm", "property": "Bader charges", "method": {"name": "r²SCAN+U (U = 1 eV on Cr), with Bader's analysis of the density", "program": "our DFT code", "known_error": "In our tests on over 100 crystals, our DFT code's and VASP's mean charges of an element differed by 0.01 e in the median, and by about 0.3 e at most, in perchlorates, where our DFT code's match a calculation with all the electrons."}, "notes": ["Sites are numbered by element in the order of the structure's list, and are given only where an element's atoms differ by 0.05 e or more.", "A Bader charge is not an oxidation state: in a salt it's usually smaller, and in an alloy it also counts how the atoms share the space.", "Our own script averages the atoms' charges, and gives any maximum of the density on a bond between two like atoms of a non-metal or metalloid to those atoms.", "The values leave out spin–orbit coupling.", "The remaining notes are on the crystal's structure and ground state.", "In our tests on oxides, the gap in r²SCAN with a U missed measured ones by 0.5 eV on average, and was about as often too wide as too narrow.", "r²SCAN+U can choose the wrong magnetic order, or give one to a crystal that really has none."], "caution": "The crystal's structure or ground state is in some doubt; see the notes after the results.", "values": {"mean_charges_e": {"Cr": 1.89, "Ta": 2.96, "O": -1.27, "N": -1.49}, "charges_of_unlike_sites_e": {"Ta1": 3.05, "Ta2": 2.93, "Ta3": 2.88, "Ta4": 2.98}, "mean_basin_volumes_Å3": {"Cr": 7.9, "Ta": 9.2, "O": 12.3, "N": 13.2}}, "structure": {"cell": {"a": 6.648, "b": 6.651, "c": 9.15, "beta": 90.41}, "sites": [["Cr", "2a", 0, 0, 0], ["Cr", "2a", 0.498, 0, 0.4989], ["Ta", "2a", 0.0062, 0, 0.3319], ["Ta", "2a", 0.5109, 0, 0.1547], ["Ta", "2a", 0.5158, 0, 0.8247], ["Ta", "2a", 0.9901, 0, 0.6692], ["O", "2a", 0.2983, 0, 0.3325], ["O", "2a", 0.3026, 0, 0.6658], ["O", "2a", 0.3028, 0, 0.0028], ["O", "2a", 0.6952, 0, 0.3315], ["O", "4b", 0.0006, 0.1944, 0.4976], ["O", "4b", 0.0043, 0.195, 0.8317], ["O", "4b", 0.4984, 0.3045, 0.17], ["N", "2a", 0.699, 0, 0.0002], ["N", "2a", 0.6985, 0, 0.663]], "relaxed_in": "r²SCAN+U (U = 1 eV on Cr)", "starting_structure": "a calculated one from the Alexandria database"}, "ground_state": {"method": "r²SCAN+U", "program": "our DFT code", "energy_above_hull_meV_per_atom": 50, "magnetic_order": "antiferromagnetic"}, "notes_on_the_results": {"notes": ["The remaining notes are on the crystal's structure and ground state.", "Another structure of this formula, one from the Materials Project in space group Pmn2_1, lies 9 meV per atom below the crystal.", "In rougher runs, whose k-points may differ, another magnetic order lies only 1.1 meV per Cr above the one that is given, and has a gap in r²SCAN+U that is about 0.3 eV narrower."]}, "run_times": {"this_property": ["Our DFT code, r²SCAN+U single point with Bader charges (36 atoms, 120 k-points, spin-polarised): 5.8 min on 16 vCPUs (Intel Xeon)."]}}